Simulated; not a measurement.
{"formula": "CaLaCuGe", "space_group": "F-43m", "property": "optical response and colour of a metal", "method": {"name": "r²SCAN", "program": "dft", "known_error": "In our tests on 21 metals, its reflectance near 633 nm missed the measured one by 4 percentage points in the median, but by 19 to 28 in copper, TiN and AuAl₂, and in an earlier test by 38 in VN."}, "notes": ["The spectrum is that of independent particles, without local fields or spin–orbit coupling. The free electrons' damping isn't calculated, but taken as 0.1 eV. The transitions between bands are smeared by 0.1 eV, and their lifetimes, which would smooth peaks and dips, are left out.", "A reflectance is a flat surface's at normal incidence, and the colour is that of its mirror reflection in daylight. They and ε are means over polarisations. The film is free-standing and has that mean ε, and the sunlight is AM1.5G. The sphere is far smaller than the wavelength, and a value for a range is a mean over photon energy. The dip is the lowest clear local minimum from 390 to 750 nm, and its place is only rough.", "r²SCAN puts the filled d bands of Cu too high, so any transitions from them begin too low, in a true metal by some tenths of an eV. r²SCAN misplaces the f levels of La, so the transitions from or to them are unreliable.", "The lowest plasmon is taken as the first energy at which ε₁ rises through zero with an ε₂ under 2, or under 5 if that zero is sharp. The strongest peak of energy loss can lie far higher. Over 8 eV ε₁ often grazes zero, so the plasmon can be many eV wide, and another zero could have counted. Its energy hasn't been tested against measurement."], "values": {"unscreened_plasma_energy_of_free_electrons_eV": 2.72, "lowest_plasmon_eV": 8.95, "interband_onset_eV": null, "reflectance_percent": {"450 nm": 61, "550 nm": 52, "633 nm": 43, "650 nm": 44}, "permittivity_at_633_nm": {"ε1": 5.0, "ε2": 14}, "dip_in_reflectance": {"wavelength_nm": 630, "reflectance_percent": 43}, "interband_ε2": {"0.5 eV": 49, "0.75 eV": 22, "1 eV": 15, "1.25 eV": 18, "1.5 eV": 25, "2 eV": 14, "3 eV": 9.7, "5 eV": 6.9}, "colour_CIELAB": {"L*": 77, "a*": -4, "b*": -9, "C*": 10}, "sunlight_absorbed_by_an_opaque_piece_percent": 46, "daylight_through_a_10_nm_film_percent": 22, "absorption_of_a_small_sphere_in_water_um2_per_um3": {"400 to 700 nm": 15, "700 to 1350 nm": 6.3}, "mean_interband_ε2_from_800_to_2500_nm": 22}, "structure": {"cell": {"a": 7.292}, "sites": [["Ca", "4a", 0, 0, 0], ["La", "4b", 0.5, 0.5, 0.5], ["Cu", "4c", 0.25, 0.25, 0.25], ["Ge", "4d", 0.75, 0.75, 0.75]], "relaxed_in": "r²SCAN", "starting_structure": "a calculated one from the Alexandria database"}, "ground_state": {"method": "r²SCAN", "program": "dft", "energy_above_hull_meV_per_atom": 117, "magnetic_order": "none"}, "notes_on_the_results": {"notes": ["The mean ε₁ first rises through zero at 0.99 eV, but with an ε₂ of 16 that is too damped to count as a plasmon. The lowest zero that is sharp, or has little loss, is the plasmon at 8.95 eV.", "Up to 8 eV, the mean ε₂ of the transitions between bands has local peaks of 25 at 1.5 eV, 24 at 2.4 eV and 9.0 at 4.3 eV. It is already over 1 at 0.3 eV, the lowest energy that is looked at, so no onset is given. A clear window, in which it stays under 1 just above the plasmon, is looked for only where the plasmon lies under 5 eV.", "Between 0.5 and 5 eV, a small sphere of it in water absorbs with its most prominent peak at 3.60 eV, where its cross-section for each volume is 57 μm² per μm³ and ε is −1.6 + 6.1i. By 5 eV that cross-section has risen further, to 74. The sphere's plasmon needs ε₁ near −3.5 and a small ε₂."]}, "run_times": {"this_property": ["r²SCAN single point with independent-particle optics (4 atoms, 9×9×9 k-mesh, 73 bands, k·p interpolation between the k-points): 17 s on 4 vCPUs (AMD EPYC)."]}}